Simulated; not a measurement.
{"formula": "C6H13ClN2", "space_group": "Cmc2_1", "property": "orbital make-up of the electronic states", "method": {"name": "r²SCAN+rVV10, with Löwdin's projections of the states", "program": "our DFT code", "known_error": "In our tests on 61 crystals, our DFT code and VASP agreed within 0.05 eV on a centre and 1 point on a share nine times in ten, but another choice of orbitals often changes a share by 10 to 60% of itself, and typically moves a centre by 0.1 eV, or by 0.3 for an early metal's d and 0.7 for a metal's p."}, "notes": ["Our DFT code projects the states on free atoms' orbitals, made orthogonal by Löwdin's method, and our own script averages over energy, so counts and shares are approximate.", "A shell's centre is the mean energy of the middle 80% of its filled states, over all its element's atoms, and its marks are the means around their 10% and 90% points. Its count includes its share of the bonds, so a formally empty shell has one too.", "Energies are from the valence-band top, and states are counted down to −12 eV. A shell may have gaps between its marks, so its centre is a mean and needn't be a level. Weight in a distant band can pull a mark far out, and the centre too.", "The shares of the highest filled and the lowest empty state are means over any states that are degenerate with them. Those within 0.3 eV can differ, since a flatter band nearby can outweigh that state.", "The remaining notes are on the crystal's structure and ground state.", "In a crystal of molecules, the gap in r²SCAN+rVV10 was typically 35 to 45% narrower than by G₀W₀ in our tests."], "caution": "Some of these results are doubtful; see the notes after them.", "values": {"filled_shells": {"C 2p": {"electrons_per_atom": 2.9, "centre_eV": -5.41, "lower_mark_eV": -9.1, "upper_mark_eV": -2.8}, "H 1s": {"electrons_per_atom": 0.7, "centre_eV": -5.7, "lower_mark_eV": -10.6, "upper_mark_eV": -2.9}, "N 2p": {"electrons_per_atom": 3.5, "centre_eV": -5.82, "lower_mark_eV": -11.3, "upper_mark_eV": -0.2}, "Cl 3p": {"electrons_per_atom": 5.7, "centre_eV": -0.92, "lower_mark_eV": -1.3, "upper_mark_eV": -0.8}}, "shares_within_0.3_eV_of_the_valence_band_top_percent": {"N 2p": 56, "C 2p": 24, "Cl 3p": 6, "H 1s": 5, "the rest": 9}, "shares_within_0.3_eV_of_the_conduction_band_bottom_percent": {"C 2p": 31, "H 1s": 22, "N 2p": 4, "the rest": 42}, "shares_of_the_highest_filled_state_percent": {"N 2p": 54, "C 2p": 24, "Cl 3p": 9, "H 1s": 4, "the rest": 9}, "shares_of_the_lowest_empty_state_percent": {"C 2p": 32, "H 1s": 20, "N 2p": 4, "the rest": 43}}, "structure": {"cell": {"a": 7.064, "b": 10.1, "c": 9.806}, "sites": [["C", "4a", 0, 0.0377, 0], ["C", "4a", 0, 0.1675, 0.0832], ["C", "8b", 0.1682, 0.1409, 0.8168], ["C", "8b", 0.174, 0.2724, 0.897], ["H", "4a", 0, 0.3716, 0.0341], ["H", "8b", 0.1265, 0.0189, 0.5252], ["H", "8b", 0.1267, 0.1765, 0.1456], ["H", "8b", 0.172, 0.3591, 0.8307], ["H", "8b", 0.1627, 0.1607, 0.7075], ["H", "8b", 0.205, 0.2242, 0.4659], ["H", "8b", 0.2053, 0.4172, 0.3387], ["N", "4a", 0, 0.0634, 0.8527], ["N", "4a", 0, 0.2793, 0.9837], ["Cl", "4a", 0, 0.4392, 0.5964]], "relaxed_in": "r²SCAN+rVV10", "starting_structure": "a measured one from the Crystallography Open Database"}, "ground_state": {"method": "r²SCAN+rVV10", "program": "our DFT code", "energy_above_hull_meV_per_atom": 156, "magnetic_order": "none"}, "notes_on_the_results": {"notes": ["What a shell has below the lowest energy that is counted, as in the 2s bands of N, O and F, is left out, so its count can be short. That limit may run through a band here, so the marks and centres of H 1s and N 2p may depend on it.", "The rest of the states lies in shells that aren't named, such as most elements' outer s, or in no orbital, as between the atoms. At the conduction-band bottom it is so large that the named shells are a poor description.", "The remaining notes are on the crystal's structure and ground state.", "Its volume ends 8% smaller than in the measured structure from which it began. The calculation leaves out thermal and zero-point expansion."]}, "run_times": {"this_property": ["Our DFT code, r²SCAN+rVV10 single point with density of states (44 atoms, 75 k-points, 600-point k-mesh for the density of states): 38 s on 16 vCPUs (AMD EPYC)."]}}